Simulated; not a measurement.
{"formula": "B2AsP", "space_group": "P-4m2", "property": "point defect", "of": {"defect": "O on P's site"}, "method": {"name": "DD-RSH-CAM supercell at one k-point, with the atoms held where r²SCAN left them after a search in PBEsol, and corrected for its size", "program": "VASP 6.6.1, with our DFT code for the band gap and the permittivities, and pydefect 0.10.1 for the correction", "known_error": "Seventeen donors' levels were 0.19 eV from measured ones on average, but the six deeper than 0.1 eV were 0.4 off and the worst 1.7."}, "notes": ["Charges from +1 to −1 were calculated, in a supercell of 68 atoms whose images lie 9.9 Å apart. There, at one mean-value k-point, away from Γ, VASP relaxed eleven defect structures with PBEsol, and then, with r²SCAN, the best at each charge that the defect held. A relaxation stops, often at its first step in the second functional, once it is predicted to gain under 4 meV more in the first or 8 meV in the second, and that gain is counted. One that runs out of steps may have up to 50 meV left. The size correction (after Kumagai and Oba) uses a static permittivity of 9.1 to 9.2 by axis.", "Only the nearest neighbours are listed, so longer bonds may be left out.", "The remaining notes are on the crystal's structure and ground state.", "The gap in r²SCAN is typically 20 to 30% too narrow, by our tests."], "structure": {"cell": {"a": 3.293, "c": 4.661}, "sites": [["B", "2g", 0, 0.5, 0.2624], ["As", "1a", 0, 0, 0], ["P", "1c", 0.5, 0.5, 0.5]], "relaxed_in": "r²SCAN", "starting_structure": "a calculated one from the Alexandria database"}, "values": {"host_band_gap_eV": 1.79, "stable_charges": [1, 0], "transition_levels": [{"charges": "+1/0", "above_valence_band_eV": 0.61, "below_conduction_band_eV": 1.17}]}, "ground_state": {"method": "r²SCAN", "program": "our DFT code", "energy_above_hull_meV_per_atom": 29, "magnetic_order": "none"}, "notes_on_the_results": {"notes": ["VASP then ran DD-RSH-CAM on three of the defect's structures and on the perfect cell, with the atoms held. Those are the states that were stable in r²SCAN or might become so, and the hybrid hasn't tested any other charge. The valence-band top is the perfect cell's highest level, moved by r²SCAN's step from its k-point to the true top, and the gap of 1.8 eV is DD-RSH-CAM's by our DFT code. DD-RSH-CAM's share of exact exchange falls from 100% at short range to 11% at long range, which is the inverse of the crystal's electronic permittivity, and is half way between at 0.3 Å.", "As the Fermi level rises through the gap, the defect's charge goes from +1 to 0. (+1/0) lies 0.61 eV above the valence-band top and 1.17 eV below the conduction-band bottom. No negative state was found to be stable in the gap (though the crossing (0/−1) lies only 0.03 eV inside the conduction band).", "Counting from the valence-band top, the study from r²SCAN's energies, in HSE06's gap of 1.8 eV, has (+1/0) at 0.53 eV. That puts (+1/0) 1.28 eV below HSE06's conduction-band bottom.", "At a charge of +1, it has 3 B at 1.62 to 1.70 Å, where P had 4 B at 1.98 Å (of which 1 B is now 2.84 Å away), and lies 0.4 Å off the site. At a charge of 0, with one unpaired electron and 59% of the atoms' spin on one B, it has 3 B at 1.61 to 1.69 Å, where P had 4 B at 1.98 Å (of which 1 B is now 2.78 Å away), and lies 0.5 Å off the site."]}, "run_times": {"this_property": ["Our DFT code, r²SCAN DFPT permittivity and Born charges with their ground state (4 atoms, 490 k-points, 1,690-point k-mesh for the density and further k-points of its own for the field's response): 29 s on 4 vCPUs (AMD EPYC).", "Our DFT code, RPA@r²SCAN dielectric matrix at one q-point with its ground state (4 atoms, 8 k-points, 454 empty bands, 150 eV screening cutoff): 5 s on 4 vCPUs (Intel Xeon).", "Our DFT code, DD-RSH-CAM single point (4 atoms, 256 k-points): 14 s on 16 vCPUs (Intel Xeon).", "Our DFT code, DD-RSH-CAM's screened stand-in single point with band energies (4 atoms, 256 k-points, bands at 3 k-points): 19 s on 16 vCPUs (Intel Xeon).", "Our DFT code, r²SCAN single point (4 atoms, 245 k-points): 5 s on 4 vCPUs (Intel Xeon).", "Our DFT code, HSE06 single point with band energies (4 atoms, 256 k-points, bands at 3 k-points): 16 s on 16 vCPUs (Intel Xeon).", "Our DFT code, r²SCAN single point with band energies (4 atoms, 567 k-points, bands at 4 k-points): 7 s on 4 vCPUs (Intel Xeon).", "Our DFT code, r²SCAN DFPT Γ-point phonons, permittivity and Born charges with their ground state (4 atoms, 490 k-points, 1,690-point k-mesh for the density and further k-points of its own for the field's response): 53 s on 4 vCPUs (AMD EPYC).", "pydefect, finite-size charge corrections, 11 runs: 2 to 3 s each on 4 vCPUs (AMD EPYC), summing to 25 s.", "Its runs, timed or not, include those on the perfect crystal, and the semilocal search for the defect's structures."]}}